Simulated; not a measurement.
{"subject": "A step of wet etching: the Al–P bond of AlCl₂(H₂O)–PH₂, attacked in water by HCl, with 3 further water molecules", "context": "The cluster is a free molecule that stands for one site of AlP, with no lattice to hold it. A metal starts with at most four neighbours here, fewer than it has in many solids, and so may react far more easily than its film. Its levels include its uptake of water, which is taken to be fast, so they aren't like for like with a nonmetal's. It can take up only the case's own few waters, which it shares with any second metal, so it may still have too few. The etchant is met in hydrochloric acid and the SC-2 clean. Clusters and etchants are crossed systematically, so this needn't be a workable etch, and one step's rate isn't a film's etch rate.", "cluster_smiles": "[OH2]->[Al:1]([Cl])([Cl])[PH2:2]", "etchant_smiles": "[ClH:3]", "numbered_atoms": "1 is the centre, 2 leaves it, and 3 or an atom like it attacks. Protons on N, O, S and halogens are free to move, so the names are of the starting forms.", "total_charge": 0, "method": {"search": "A learned potential (OrbMol-v2), with a correction for the solvent that we fitted to DFT, searched at random for the complexes, intermediates and saddles, with protons passing directly or by way of the other molecules. It kept only paths on which the named etchant breaks the named bond, though a water may bind the centre too, and which leave the cluster's other bonds whole. So an attack by another of the molecules, on another bond or on a capping group may be faster. Most of that search ran on a quicker network that we taught to copy the potential, which then refined the lowest. A second search tried more of the waters on each metal, and other ways of sharing them and their protons, at the minima and saddles of the likelier paths, and a third did so again at those that then seemed to decide the barrier. DFT converged those that seemed clearly lower, and ωB97M-V chose among them. B3LYP-D4 binds each of a metal's ligands about 10 kJ/mol more weakly than ωB97M-V. That, and its liking for H₃O⁺, were then allowed for in choosing those forms, the paths and the side wells. All structures are closed shells, so no path by way of radicals, or of the solid's own electrons and holes, was searched.", "structures_and_vibrations": "B3LYP-D4 in PySCF, in a C-PCM continuum of water with SMD's radii (but at least 2 Å for metals), then converged the lowest candidates, followed each saddle downhill to both its ends by relaxations in short steps, and gave the vibrations, by differences of its forces. Its basis is def2-SVP on H to F, and def2-TZVP on heavier atoms without the main groups' f functions, with diffuse functions on N, chalcogens and halogens. Every structure, vibration and energy here is from DFT or beyond. ", "energies": "Final energies are single points by PySCF, in the def2-TZVPD basis with density fitting, in SMD's continuum of water at 25 °C, with SMD18's radii for Br and I and at least 2 Å for each metal. Elements past Kr have def2's scalar-relativistic core potentials, and there is no other relativity, no spin–orbit coupling and no counterpoise correction. The second continuum is C-PCM, with 1.2 times the van der Waals radii (1.32 Å for H, and at least 2.4 Å for metals) and no surface tensions. The values in a vacuum are on the same structures. There most ions with two or more negative charges don't bind their last electrons, which only the basis holds in. CCSD(T) is a composite estimate of its basis limit in a vacuum, with ωB97M-V's solvation energy added: Hartree–Fock in quadruple zeta, MP2's correlation extrapolated from triple and quadruple zeta (both by PySCF), and Psi4's DLPNO-CCSD(T) less its local MP2 in triple zeta, with its normal cut-offs, but for a tight one on pairs and looser ones on triples. The bases are jun-cc-pV(n+d)Z for H, B to F and Al to Cl, cc-pwCVnZ for the d block, and aug-cc-pwCVnZ less its highest diffuse shell for the heavier p block, with core potentials from Cu on. The d block's outer cores and the heavier p block's d shells are correlated, and other cores are frozen. On 14 small reactions of ours, the local approximation was 0.014 eV (0.6% of their mean size) from canonical CCSD(T) on average, and at most 0.04 eV (3%), and bound every complex a little too weakly.", "charges_and_bond_orders": "Charges, Wiberg's bond orders (both in intrinsic atomic orbitals) and frontier levels are ωB97M-V's in SMD. Atoms are numbered by their lines in that point's own structure, and angles are in degrees.", "free_energies": "A free energy adds to each method's energy the zero-point and thermal terms of a rigid rotor and harmonic oscillator, with Grimme's free-rotor entropy for soft modes, at 1 mol/L. Each state is the lowest arrangement that was found for it, with no symmetry number or entropy of conformers, so values are for one bond. Changes of conformer and of hydrogen bonds, the moves of protons away from an intermediate's centre or within the reactants' and products' complexes, and a metal's uptake of water are all taken to be fast.", "barriers_and_rates": "The barrier is the largest rise in free energy along the path, from the separate reactants, their complex, or any intermediate that is reached before that rise's top. B3LYP-D4, with estimated thermal terms, judges which minima off the path are so reached. But where such a minimum seemed deep enough to raise the barrier, and its way in lay within about 30 kJ/mol of that top, ωB97M-V at 25 °C settles it for all methods. Every method's barrier is along the path that is lowest by ωB97M-V, which needn't be its own lowest. Rates are Eyring's, with no tunnelling or recrossing. The continuum is that of pure water at 25 °C at every temperature, which is a rough stand-in for a hot or concentrated bath, and its own entropy is counted in the energy. Bringing molecules together costs a gas's entropy here, so a barrier from the separate reactants probably grows too fast with temperature, by roughly 15 kJ/mol in 100 K, and these rates give no reliable activation energy."}, "known_errors": "These calculations missed their check against measurements, in every method. On 31 measured rates of molecules in water, ωB97M-V's barriers are 13 kJ/mol (17%) off on average, which is over a hundredfold in rate. It orders 49 of 53 clearly different pairs of molecules' rates rightly, but its differences are about as far off as the measured ones are large. Against 19 etch rates of Si, Ge and their compounds, each taken as one site's barrier, it's 27 kJ/mol (30%) off, and orders only 16 of 21 clear pairs rightly, so it doesn't predict selectivities. Its 22 activation energies are 30 kJ/mol (51%) too low on average. No molecule tested an oxidation, fluoride's attack on Si, or any bond of Si or Ge but Si–O, and nothing tested HfO₂, ZrO₂, a low-k film or any III–V compound but AlN. For metals, ωB97M-V's barriers are 15 kJ/mol (29%) too low on average for eight exchanges on dissolved Al and Ga. Against nine etch rates of metals' oxides they are 44 (54%) too low, and order only 8 of 14 clear pairs rightly. In our own tests, three new searches in place of the one, with an earlier and less thorough way of following them up, moved 102 barriers by 4 kJ/mol (6%) on average, 13 of them by over 10, and by at most 26. Converging and vibrating the structures again in a triple-zeta basis on every atom moved 21 smaller cases' barriers by 1.2 kJ/mol (1.4%) on average, and by at most 4. The forces leave out the grid's response. Adding it, on a finer grid, moved 34 structures' free energies by 0.3 kJ/mol on average (0.4% of a typical barrier), and by at most 3.", "separate_reactants": {"about": "The zero of every level is the cluster alone at 1 mol/L, and the etchant together with its waters at 1 mol/L, each in the continuum. That leaves out the coming together of Cl⁻ and H₃O⁺ from a dilute bath, whose free energy is +22 kJ/mol by ωB97M-V at 1 mol/L, from three waters round each. Its metal has taken up no more water there, so the other levels include any that it then binds.", "cluster": {"centre": "Al2", "centre's_charge": 1.02, "centre's_neighbours": [{"atoms": "Al2–P3", "group": "PH₂, which leaves", "length_ang": 2.335, "bond_order": 0.88, "charge": -0.32}, {"atoms": "Al2–O1", "group": "OH₂", "length_ang": 1.885, "bond_order": 0.38, "charge": -0.7, "hydrogen_bonds_accepted": 0, "angle_from_the_leaving_atom": 109}, {"atoms": "Al2–Cl4", "group": "Cl", "length_ang": 2.168, "bond_order": 0.79, "charge": -0.47, "hydrogen_bonds_accepted": 0, "angle_from_the_leaving_atom": 114}, {"atoms": "Al2–Cl5", "group": "Cl", "length_ang": 2.162, "bond_order": 0.8, "charge": -0.47, "hydrogen_bonds_accepted": 0, "angle_from_the_leaving_atom": 115}], "highest_filled_eV": -9.093, "lowest_empty_eV": 0.483}, "etchant_with_its_waters": {"molecules": "Cl⁻ + H₃O⁺ + 2 H₂O", "highest_filled_eV": -9.665}}, "mechanism": "binding first: the metal takes a new group, beside its waters or in place of one, and the bond breaks afterwards", "lowest_path_found": [{"point": "the reactants' complex", "molecules": "AlH₄POCl₂ + Cl⁻ + H₃O⁺ + 2 H₂O", "free_energy_at_25_C_kJ_per_mol": {"ωB97M-V": 4.9, "PBE0-D3(BJ)": -3.0, "r²SCAN-D4": 0.7, "LC-ωPBE-D3(BJ)": 1.4, "CCSD(T)": 2.2, "ωB97M-V in C-PCM": 1.6}, "energy_without_thermal_terms_by_ωB97M-V_kJ_per_mol": -52.0, "centre": "Al2", "centre's_charge": 1.02, "centre's_neighbours": [{"atoms": "Al2–P5", "group": "PH₂, which leaves", "length_ang": 2.346, "bond_order": 0.83, "charge": -0.32}, {"atoms": "Al2–O1", "group": "OH₂", "length_ang": 1.847, "bond_order": 0.41, "charge": -0.74, "hydrogen_bonds_accepted": 0, "angle_from_the_leaving_atom": 108}, {"atoms": "Al2–Cl3", "group": "Cl", "length_ang": 2.168, "bond_order": 0.79, "charge": -0.47, "hydrogen_bonds_accepted": 0, "angle_from_the_leaving_atom": 117}, {"atoms": "Al2–Cl4", "group": "Cl", "length_ang": 2.168, "bond_order": 0.79, "charge": -0.47, "hydrogen_bonds_accepted": 0, "angle_from_the_leaving_atom": 112}]}, {"point": "saddle 1", "what": "Between the two ends of its descents, H18 moves from O8 to P5.", "unstable_mode_per_cm": "1040i", "that_mode_mostly_changes": ["O8–H18", "P5–H18"], "free_energy_at_25_C_kJ_per_mol": {"ωB97M-V": 22.5, "PBE0-D3(BJ)": 6.0, "r²SCAN-D4": 4.7, "LC-ωPBE-D3(BJ)": 10.5, "CCSD(T)": 20.3, "ωB97M-V in C-PCM": 16.4}, "energy_without_thermal_terms_by_ωB97M-V_kJ_per_mol": -24.0, "centre": "Al2", "centre's_charge": 1.06, "centre's_neighbours": [{"atoms": "Al2–P5", "group": "PH₂, which leaves", "length_ang": 2.369, "bond_order": 0.73, "charge": -0.11}, {"atoms": "Al2–O1", "group": "OH₂", "length_ang": 1.814, "bond_order": 0.45, "charge": -0.77, "hydrogen_bonds_accepted": 0, "angle_from_the_leaving_atom": 107}, {"atoms": "Al2–Cl3", "group": "Cl", "length_ang": 2.155, "bond_order": 0.81, "charge": -0.46, "hydrogen_bonds_accepted": 0, "angle_from_the_leaving_atom": 113}, {"atoms": "Al2–Cl4", "group": "Cl", "length_ang": 2.154, "bond_order": 0.81, "charge": -0.46, "hydrogen_bonds_accepted": 0, "angle_from_the_leaving_atom": 111}], "other_changing_bonds": [{"atoms": "P5–H18", "length_ang": 1.724, "bond_order": 0.5}, {"atoms": "O8–H18", "length_ang": 1.222, "bond_order": 0.41}]}, {"point": "intermediate 1", "what": "an intermediate with the bond whole, and no new group other than water on the metal", "molecules": "AlH₉PO₃Cl₂⁺ + Cl⁻ + H₂O", "free_energy_at_25_C_kJ_per_mol": {"ωB97M-V": -99.3, "PBE0-D3(BJ)": -85.9, "r²SCAN-D4": -94.4, "LC-ωPBE-D3(BJ)": -102.8, "CCSD(T)": -98.4, "ωB97M-V in C-PCM": -117.0}, "energy_without_thermal_terms_by_ωB97M-V_kJ_per_mol": -154.5, "centre": "Al2", "centre's_charge": 1.09, "centre's_neighbours": [{"atoms": "Al2–P5", "group": "PH₃, which leaves", "length_ang": 2.549, "bond_order": 0.48, "charge": 0.24}, {"atoms": "Al2–O1", "group": "OH₂", "length_ang": 1.943, "bond_order": 0.34, "charge": -0.71, "hydrogen_bonds_accepted": 0, "angle_from_the_leaving_atom": 89}, {"atoms": "Al2–Cl3", "group": "Cl", "length_ang": 2.274, "bond_order": 0.64, "charge": -0.54, "hydrogen_bonds_accepted": 0, "angle_from_the_leaving_atom": 87}, {"atoms": "Al2–Cl4", "group": "Cl", "length_ang": 2.27, "bond_order": 0.65, "charge": -0.54, "hydrogen_bonds_accepted": 0, "angle_from_the_leaving_atom": 89}, {"atoms": "Al2–O8", "group": "OH₂", "length_ang": 1.912, "bond_order": 0.38, "charge": -0.72, "hydrogen_bonds_accepted": 0, "angle_from_the_leaving_atom": 178}, {"atoms": "Al2–O9", "group": "OH₂", "length_ang": 1.967, "bond_order": 0.33, "charge": -0.71, "hydrogen_bonds_accepted": 0, "angle_from_the_leaving_atom": 86}], "imaginary_modes_counted_as_real_per_cm": ["7i"]}, {"point": "saddle 2", "what": "Between the two ends of its descents, Al2–Cl6 forms.", "unstable_mode_per_cm": "66i", "that_mode_mostly_changes": ["Al2–Cl6"], "free_energy_at_25_C_kJ_per_mol": {"ωB97M-V": -47.0, "PBE0-D3(BJ)": -35.4, "r²SCAN-D4": -40.8, "LC-ωPBE-D3(BJ)": -50.3, "CCSD(T)": -46.9, "ωB97M-V in C-PCM": -62.8}, "energy_without_thermal_terms_by_ωB97M-V_kJ_per_mol": -109.5, "centre": "Al2", "centre's_charge": 1.03, "centre's_neighbours": [{"atoms": "Al2–P5", "group": "PH₃, which leaves", "length_ang": 2.507, "bond_order": 0.53, "charge": 0.25}, {"atoms": "Al2–O1", "group": "OH₂", "length_ang": 1.897, "bond_order": 0.4, "charge": -0.73, "hydrogen_bonds_accepted": 0, "angle_from_the_leaving_atom": 161}, {"atoms": "Al2–Cl3", "group": "Cl", "length_ang": 2.192, "bond_order": 0.73, "charge": -0.5, "hydrogen_bonds_accepted": 0, "angle_from_the_leaving_atom": 98}, {"atoms": "Al2–Cl4", "group": "Cl", "length_ang": 2.223, "bond_order": 0.7, "charge": -0.51, "hydrogen_bonds_accepted": 0, "angle_from_the_leaving_atom": 87}, {"atoms": "Al2–Cl6", "group": "Cl", "length_ang": 3.151, "bond_order": 0.17, "charge": -0.72, "hydrogen_bonds_accepted": 2, "angle_from_the_leaving_atom": 74}, {"atoms": "Al2–O8", "group": "OH₂", "length_ang": 1.936, "bond_order": 0.35, "charge": -0.73, "hydrogen_bonds_accepted": 0, "angle_from_the_leaving_atom": 85}]}, {"point": "intermediate 2", "what": "an intermediate with the bond whole, and a new group other than water on the metal", "molecules": "AlH₇PO₂Cl₃ + 2 H₂O", "free_energy_at_25_C_kJ_per_mol": {"ωB97M-V": -80.1, "PBE0-D3(BJ)": -63.6, "r²SCAN-D4": -68.6, "LC-ωPBE-D3(BJ)": -83.3, "CCSD(T)": -79.2, "ωB97M-V in C-PCM": -100.7}, "energy_without_thermal_terms_by_ωB97M-V_kJ_per_mol": -136.4, "centre": "Al2", "centre's_charge": 0.97, "centre's_neighbours": [{"atoms": "Al2–P5", "group": "PH₃, which leaves", "length_ang": 2.547, "bond_order": 0.48, "charge": 0.24}, {"atoms": "Al2–O1", "group": "OH₂", "length_ang": 1.921, "bond_order": 0.36, "charge": -0.72, "hydrogen_bonds_accepted": 0, "angle_from_the_leaving_atom": 180}, {"atoms": "Al2–Cl3", "group": "Cl", "length_ang": 2.329, "bond_order": 0.58, "charge": -0.58, "hydrogen_bonds_accepted": 0, "angle_from_the_leaving_atom": 87}, {"atoms": "Al2–Cl4", "group": "Cl", "length_ang": 2.286, "bond_order": 0.63, "charge": -0.55, "hydrogen_bonds_accepted": 0, "angle_from_the_leaving_atom": 88}, {"atoms": "Al2–Cl6", "group": "Cl", "length_ang": 2.321, "bond_order": 0.58, "charge": -0.58, "hydrogen_bonds_accepted": 0, "angle_from_the_leaving_atom": 86}, {"atoms": "Al2–O8", "group": "OH₂", "length_ang": 1.948, "bond_order": 0.34, "charge": -0.72, "hydrogen_bonds_accepted": 0, "angle_from_the_leaving_atom": 90}]}, {"point": "saddle 3", "what": "Between the two ends of its descents, Al2–P5 breaks.", "unstable_mode_per_cm": "54i", "that_mode_mostly_changes": ["Al2–P5"], "free_energy_at_25_C_kJ_per_mol": {"ωB97M-V": -79.7, "PBE0-D3(BJ)": -57.8, "r²SCAN-D4": -64.7, "LC-ωPBE-D3(BJ)": -75.8, "CCSD(T)": -77.1, "ωB97M-V in C-PCM": -95.0}, "energy_without_thermal_terms_by_ωB97M-V_kJ_per_mol": -132.8, "centre": "Al2", "centre's_charge": 1.03, "centre's_neighbours": [{"atoms": "Al2–P5", "group": "PH₃, which leaves", "length_ang": 3.121, "bond_order": 0.2, "charge": 0.12}, {"atoms": "Al2–O1", "group": "OH₂", "length_ang": 1.912, "bond_order": 0.36, "charge": -0.73, "hydrogen_bonds_accepted": 0, "angle_from_the_leaving_atom": 80}, {"atoms": "Al2–Cl3", "group": "Cl", "length_ang": 2.269, "bond_order": 0.65, "charge": -0.54, "hydrogen_bonds_accepted": 0, "angle_from_the_leaving_atom": 82}, {"atoms": "Al2–Cl4", "group": "Cl", "length_ang": 2.229, "bond_order": 0.7, "charge": -0.53, "hydrogen_bonds_accepted": 0, "angle_from_the_leaving_atom": 177}, {"atoms": "Al2–Cl6", "group": "Cl", "length_ang": 2.261, "bond_order": 0.65, "charge": -0.53, "hydrogen_bonds_accepted": 0, "angle_from_the_leaving_atom": 79}, {"atoms": "Al2–O9", "group": "OH₂", "length_ang": 1.93, "bond_order": 0.35, "charge": -0.72, "hydrogen_bonds_accepted": 0, "angle_from_the_leaving_atom": 80}]}, {"point": "the products' complex", "molecules": "AlH₂OCl₃ + H₃P + 3 H₂O", "free_energy_at_25_C_kJ_per_mol": {"ωB97M-V": -93.2, "PBE0-D3(BJ)": -83.7, "r²SCAN-D4": -87.6, "LC-ωPBE-D3(BJ)": -92.9, "CCSD(T)": -97.6, "ωB97M-V in C-PCM": -101.6}, "energy_without_thermal_terms_by_ωB97M-V_kJ_per_mol": -133.8, "centre": "Al2", "centre's_charge": 1.1, "centre's_neighbours": [{"atoms": "Al2–P5", "group": "PH₃, which leaves", "length_ang": 4.788, "bond_order": 0, "charge": 0.05}, {"atoms": "Al2–O1", "group": "OH₂", "length_ang": 1.8, "bond_order": 0.46, "charge": -0.78, "hydrogen_bonds_accepted": 0}, {"atoms": "Al2–Cl3", "group": "Cl", "length_ang": 2.168, "bond_order": 0.76, "charge": -0.46, "hydrogen_bonds_accepted": 1}, {"atoms": "Al2–Cl4", "group": "Cl", "length_ang": 2.148, "bond_order": 0.81, "charge": -0.46, "hydrogen_bonds_accepted": 0}, {"atoms": "Al2–Cl6", "group": "Cl", "length_ang": 2.148, "bond_order": 0.8, "charge": -0.46, "hydrogen_bonds_accepted": 0}]}], "barrier": {"at_25_C_kJ_per_mol": {"ωB97M-V": 52.4, "PBE0-D3(BJ)": 50.6, "r²SCAN-D4": 53.6, "LC-ωPBE-D3(BJ)": 52.4, "CCSD(T)": 51.5, "ωB97M-V in C-PCM": 54.3}, "range_over_the_methods_kJ_per_mol": 3.7, "that_range_as_percent_of_ωB97M-V's_barrier": 7, "by_ωB97M-V_it_runs": "from intermediate 1 to saddle 2", "its_parts_by_ωB97M-V_kJ_per_mol": {"energy_in_a_vacuum": 54.9, "the_continuum": -9.8, "zero_point_energy": 3.5, "thermal_enthalpy": -2.4, "minus_T_times_entropy": 6.2}, "the_same_rise_by_the_structures'_B3LYP-D4_kJ_per_mol": 48.3}, "rates": [{"celsius": 25, "barrier_by_ωB97M-V_kJ_per_mol": 52.4, "log10_of_the_rate_per_second_with_1_mol_per_L_of_etchant_with_its_parts_together": {"ωB97M-V": 3.6, "PBE0-D3(BJ)": 3.9, "r²SCAN-D4": 3.4, "LC-ωPBE-D3(BJ)": 3.6, "CCSD(T)": 3.8, "ωB97M-V in C-PCM": 3.3}}, {"celsius": 80, "barrier_by_ωB97M-V_kJ_per_mol": 53.6, "log10_of_the_rate_per_second_with_1_mol_per_L_of_etchant_with_its_parts_together": {"ωB97M-V": 4.9, "PBE0-D3(BJ)": 5.2, "r²SCAN-D4": 4.8, "LC-ωPBE-D3(BJ)": 4.9, "CCSD(T)": 5.1, "ωB97M-V in C-PCM": 4.7}}], "net_reaction": {"about": "That bond's reaction with the neutral reagent, between separate molecules in the continuum with no explicit water, each at 1 mol/L but for water, which is pure. Against eight measured equilibria, ωB97M-V's net reactions are 28 kJ/mol (109%) too favourable for the four in which HF replaces a borate's OH, and 6 (47%) off on average for the rest.", "smiles": "Cl + [OH2]->[Al]([PH2])([Cl])[Cl] >> P + [OH2]->[Al]([Cl])([Cl])[Cl]", "free_energy_at_25_C_kJ_per_mol": {"ωB97M-V": -116.4, "PBE0-D3(BJ)": -106.2, "r²SCAN-D4": -114.8, "LC-ωPBE-D3(BJ)": -109.7, "CCSD(T)": -116.0, "ωB97M-V in C-PCM": -114.7}, "energy_without_thermal_terms_by_ωB97M-V_kJ_per_mol": -116.7}, "other_saddles_or_held_points": {"about": "These are the structures' own B3LYP-D4 energies, with no thermal terms, above the reactants' complex. None is on the paths above.", "list": [{"between": ["intermediate 2", "an intermediate with the bond whole, and a new group other than water on the metal"], "is_a_saddle": true, "energy_kJ_per_mol": 26.9, "changing_bonds_ang": ["P–H 1.65", "O–H 1.31"]}, {"between": ["the reactants' complex", "an intermediate with the bond whole, and a new group other than water on the metal"], "is_a_saddle": true, "energy_kJ_per_mol": 28.6, "changing_bonds_ang": ["Al–Cl 2.71"]}]}, "starts_in_the_search": 10651, "series": ["AlCl₂(H₂O) bound to an element of group V, in which what changes is the group that leaves", "AlCl₂(H₂O)–PH₂ with each etchant"], "structures_ang": {"the separate cluster": ["O -0.726 -1.080 -0.603", "Al -0.418 0.683 -0.010", "P 1.607 0.749 1.151", "Cl -0.432 1.909 -1.798", "Cl -2.173 1.078 1.190", "H 0.024 -1.627 -0.903", "H -1.510 -1.335 -1.124", "H 1.312 -0.397 1.942", "H 2.316 0.019 0.155"], "the reactants' complex": ["O -0.342 0.655 1.617", "Al 0.112 -1.083 2.047", "Cl 0.961 -0.950 4.037", "Cl -1.796 -2.111 2.091", "P 1.509 -1.924 0.360", "Cl 1.721 2.402 0.322", "O 0.553 -0.754 -2.601", "O -0.208 1.505 -1.771", "O -2.257 1.031 -0.177", "H 0.389 1.259 1.265", "H -1.133 0.797 1.015", "H 1.668 -3.234 0.883", "H 2.738 -1.417 0.858", "H 0.484 1.840 -1.107", "H 0.915 -1.232 -1.817", "H 1.292 -0.692 -3.229", "H -1.048 1.341 -1.239", "H 0.122 0.579 -2.132", "H -2.899 1.749 -0.042", "H -2.782 0.238 -0.380"], "saddle 1": ["O -1.222 -0.706 -1.147", "Al -2.109 0.726 -0.474", "Cl -2.906 1.816 -2.154", "Cl -3.645 -0.047 0.823", "P -0.527 1.979 0.766", "Cl 2.597 -1.567 0.153", "O -0.379 -2.528 0.459", "O 1.709 0.579 2.075", "O 1.055 -0.244 -2.241", "H -0.360 -0.514 -1.668", "H -0.962 -1.455 -0.493", "H -0.030 2.958 -0.121", "H -1.263 2.802 1.645", "H 2.031 -0.124 1.426", "H -0.678 -2.378 1.370", "H 0.583 -2.304 0.463", "H 2.444 1.209 2.189", "H 0.785 1.184 1.551", "H 1.642 -0.656 -1.560", "H 1.235 -0.729 -3.062"], "intermediate 1": ["O 0.895 1.034 0.045", "Al 0.508 -0.870 0.053", "Cl 2.561 -1.240 0.959", "Cl -0.149 -3.033 -0.155", "P 1.647 -1.056 -2.220", "Cl -1.585 2.668 -0.595", "O -1.768 1.432 2.276", "O -0.374 -0.683 1.739", "O -1.103 -0.327 -0.935", "H 0.180 1.712 -0.114", "H 1.506 1.387 0.714", "H 2.559 -0.051 -2.602", "H 0.865 -1.135 -3.391", "H -1.324 2.007 2.919", "H -1.780 1.947 1.434", "H -1.429 0.615 -0.888", "H -1.878 -0.911 -0.880", "H -0.912 0.153 1.962", "H 2.454 -2.198 -2.383", "H -0.874 -1.450 2.063"], "saddle 2": ["O 1.488 0.071 0.547", "Al -0.348 0.333 0.944", "Cl -0.270 2.288 1.934", "Cl -0.257 -1.193 2.559", "P -2.837 0.037 0.983", "Cl -1.008 -1.945 -1.130", "O 1.953 -2.368 -0.224", "O -0.612 0.971 -0.864", "O 1.848 1.801 -1.524", "H 1.843 0.655 -0.169", "H 1.771 -0.877 0.320", "H -3.490 0.711 2.036", "H -3.314 -1.271 1.168", "H -3.606 0.464 -0.117", "H 2.033 -3.015 0.495", "H 1.030 -2.466 -0.560", "H -0.806 0.157 -1.398", "H 0.197 1.388 -1.270", "H 2.259 1.540 -2.364", "H 2.127 2.717 -1.366"], "intermediate 2": ["O 1.746 0.142 0.949", "Al -0.095 0.675 1.082", "Cl 0.398 2.936 0.829", "Cl 0.035 0.723 3.363", "P -2.534 1.381 1.280", "Cl -0.896 -1.501 0.975", "O 2.556 -1.323 -1.038", "O -0.236 0.680 -0.861", "O 0.099 -1.545 -2.287", "H 2.065 -0.453 0.189", "H 2.153 -0.182 1.768", "H -3.304 1.497 0.102", "H -2.817 2.629 1.871", "H -3.385 0.552 2.038", "H 1.742 -1.531 -1.551", "H 2.910 -2.180 -0.755", "H -0.140 -0.146 -1.415", "H 0.202 1.416 -1.320", "H -0.016 -1.517 -3.250", "H -0.483 -2.254 -1.970"], "saddle 3": ["O -0.211 -1.358 0.695", "Al 0.989 -0.084 1.466", "Cl 2.411 -1.805 1.873", "Cl 0.016 0.124 3.461", "P 2.190 -0.308 -1.406", "Cl 2.585 1.517 1.530", "O -2.723 1.030 0.163", "O -1.616 -0.955 -1.438", "O -0.108 1.205 0.538", "H 0.113 -2.274 0.699", "H -0.722 -1.212 -0.175", "H 2.157 0.817 -2.270", "H 3.599 -0.457 -1.414", "H -3.241 0.672 0.902", "H -3.164 1.857 -0.088", "H 0.137 2.136 0.663", "H -1.105 1.150 0.458", "H -1.088 -0.571 -2.156", "H 1.935 -1.271 -2.417", "H -2.154 -0.212 -1.086"], "the products' complex": ["O 1.601 0.313 0.563", "Al 1.352 -0.952 1.818", "Cl -0.489 -2.017 1.398", "Cl 3.028 -2.292 1.716", "P -1.246 -0.953 -2.204", "Cl 1.211 0.061 3.706", "O -0.081 2.216 0.456", "O 2.077 -0.456 -1.845", "O -2.252 0.854 1.360", "H 0.122 2.924 1.086", "H 1.829 0.040 -0.396", "H -1.870 -2.164 -1.813", "H -2.074 -0.724 -3.333", "H -1.977 -0.122 -1.319", "H -0.916 1.793 0.789", "H 0.948 1.115 0.521", "H 1.167 -0.637 -2.167", "H 2.418 0.242 -2.427", "H -2.951 0.810 0.688", "H -1.896 -0.052 1.400"]}, "run_times": ["search by a learned potential (OrbMol-v2) plus a model of solvation, 6 runs (11 to 20 atoms): 124 to 1,462 s each on 16 vCPUs (AMD EPYC, Intel Xeon).", "convergence of saddles, with the descents to their ends, by B3LYP-D4 in C-PCM water, in PySCF, 6 runs (20 atoms): 393 to 831 s each on 8 vCPUs (AMD EPYC).", "relaxation of the lowest candidates by B3LYP-D4 in C-PCM water, in PySCF, 4 runs (20 atoms): 271 to 370 s each on 8 vCPUs (AMD EPYC, Intel Xeon).", "vibrations by B3LYP-D4 in C-PCM water, in PySCF, 7 runs (20 atoms): 411 to 759 s each on 16 vCPUs (AMD EPYC, Intel Xeon).", "def2-TZVPD single points in PySCF, in four functionals in SMD water, and in ωB97M-V also in C-PCM and a vacuum, 16 runs (2 to 20 atoms): 9 to 612 s each on 4 vCPUs (AMD EPYC, Intel Xeon).", "search by a learned potential (OrbMol-v2) plus a model of solvation, 4 runs (2 to 9 atoms): 9 to 158 s each on 4 vCPUs (AMD EPYC).", "relaxation of the lowest candidates by B3LYP-D4 in C-PCM water, in PySCF, 5 runs (2 to 11 atoms): 14 to 324 s each on 4 vCPUs (AMD EPYC).", "vibrations by B3LYP-D4 in C-PCM water, in PySCF, 5 runs (2 to 11 atoms): 7 to 173 s each on 4 vCPUs (AMD EPYC)."]}